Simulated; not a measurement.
{"film": "amorphous In–Zn oxide (In:Zn = 5:1)", "defect": "an oxygen vacancy", "method": "Plane-wave PAW DFT in VASP 6.6.1, with the potentials In_d, Ga_d_GW, Zn, O and H, at 450 eV, in a periodic amorphous cell of about 72 metal atoms, made self-consistent at the one k-point (¼, ¼, ¼). Each run begins with a rough one in PBEsol, which in a charged cell gives a BRMIX warning, as it starts from neutral atoms. Every run is a single point at a structure that r²SCAN relaxed in our DFT code, in a cell that a learned potential had quenched. A defect's structure is a minimum from a search about one site. It needn't be the lowest there, nor its charge the stable one. The cell has one defect for about 100 O, and a uniform background cancels any charge. Its O are matched to the perfect film's by the least movement, which also names any vacant site, and a distance from the defect is from the nearest of that site and its H. r²SCAN and LAK are meta-GGAs, and HSE06 is a screened hybrid. A quadrupole coupling, as NMR sees it, is C_Q = eQV_zz/h, where V_zz is the largest principal value in size of the electric field gradient at the nucleus, with the atoms at rest and no spin. η is that tensor's asymmetry, from 0 to 1, and near 1 the sign of C_Q means little. Q is 2.85783 for ²H, −25.58 for ¹⁷O, 772 for ¹¹⁵In, 107 for ⁷¹Ga and 122 for ⁶⁷Zn, in mb (Pyykkö, Mol. Phys. 116, 1328, 2018), the last good to 8%. The cores are frozen, so their polarisation is left out. The atoms described are any H, any hydroxyl's O, the nearest metal to any H on metal and, where electrons are trapped, the nearby metal or pair of metals whose spheres gain most s electrons in r²SCAN. Beside an H, those must also match the metals that hold the electrons in our DFT code. If that leaves no O or no metal, the most changed one is added, which is that within 4 Å whose 1s level the defect moves most, up or down. In, Ga and Zn count as bonded to O within 2.65, 2.35 and 2.5 Å, and to H within 2.45, 2.2 and 2.25, and H to O within 1.3.", "film's_making": "The film is modelled by 7 cubic, periodic and stoichiometric cells of 174 atoms, with no surface and no hydrogen of their own. A learned potential cooled each from a melt, at 30 K/ps from 1,900 to 700 K, at no pressure. Most compositions were cooled more slowly, but those like this one then tend to crystallise. 1 more of this film's cells was dropped for beginning to crystallise. r²SCAN relaxed the cells to zero pressure, though a cube keeps a shear stress of about 1 GPa, and aged them: it put a vacancy (neutral, and +2) or a proton at each O, or a hydride beside each metal atom, relaxed, undid that and relaxed again, and kept any form that was over 0.04 eV lower with no O–O or metal–metal bond. A wider search can still find lower ones. A sputtered or ALD film isn't made so, and its structure may differ.", "known_errors": "Against PySCF's r²SCAN with all electrons in 11 small molecules, the gradients at In, Ga and Zn were on average 10 to 12% too small with the usual potentials, and 2 to 4% with semicore ones, which free the next s and p shells. With either they were about 4% too small at O, and 3% too large at H. In four cells of amorphous InGaZnO₄, semicore potentials raised In's by 10%, Ga's by 9% and Zn's by 4%. No value here is corrected for that. In five defects' cells with the usual potentials, a cutoff of 600 eV or four k-points moved an element's in r²SCAN by under 1% on average. No larger cell was tried, and no second code has repeated a film.", "lab_check": "Against seven measured couplings of Zn, Ga and O in crystalline oxides and hydroxides, r²SCAN's median miss was 20%, which misses our bar of 15%, LAK's 20% and HSE06's 18%. r²SCAN's were 20 to 26% too small at three Ga, 43% at the one Zn, and up to 17% too large at three O. With semicore potentials, which we tried afterwards, its median miss was 18%. We found none at In or H, or in a film.", "series": "Quadrupole couplings: oxygen vacancies in amorphous In–Zn oxide (In:Zn = 5:1)", "cell": {"name": "cell 1, site 140", "atoms_with_no_defect": "In60 Zn12 O102", "side_Å": 13.3, "film's_density_g/cm³": 6.63}, "charge": "+2", "metals_about_the_vacant_site_in_the_perfect_film": "In3Zn", "atoms_within_4_Å_of_the_defect_or_described_below,_by_their_numbers_in_this_cell,_xyz_in_Å": "the vacant site: 0.00 0.00 0.00; Zn 67: 1.72 0.71 1.73; O 142: 1.59 0.49 -2.00; In 29: 0.68 -1.43 -2.08; In 37: -1.68 -1.99 0.72; O 98: -2.44 1.07 -0.54; In 55: 1.24 2.25 -0.92; O 104: -0.17 1.71 2.13; O 159: 2.51 -0.93 0.78; O 93: -0.07 -2.75 -0.55; In 13: -2.14 1.61 1.39; O 157: 0.06 -2.20 2.11; O 83: -2.27 -0.39 2.08; O 121: 2.75 1.66 0.33; In 0: 1.63 -2.86 0.80; O 134: -0.30 3.45 -0.39; O 127: -0.70 1.72 -3.07; O 152: -2.93 -1.95 -0.88; In 11: 3.50 -0.16 -0.96; In 54: -0.77 -0.14 3.56; O 163: -0.90 -1.58 -3.23; O 136: 2.63 -1.99 -1.78; O 168: 1.43 0.01 3.52; In 43: -2.07 2.88 -1.51", "nuclei": [{"nucleus": "¹⁷O of atom 142", "is": "the most changed O within 4 Å", "neighbours_(and_how_many_O_each_metal_has)": "In at 2.09 Å (4 O), In at 2.13 Å (4 O), In at 2.26 Å (6 O), In at 2.34 Å (6 O)", "from_the_defect_Å": 2.61, "in_the_perfect_film": "In at 2.12 Å (6 O), In at 2.15 Å (5 O), In at 2.16 Å (6 O), In at 2.22 Å (6 O)", "moved_from_there_Å": 0.31, "in_the_perfect_film_in_r²SCAN": {"C_Q_MHz": 0.74, "η": 0.64}, "C_Q_MHz": {"r²SCAN": -2.15, "LAK": -1.94, "HSE06": -2.27}, "η": {"r²SCAN": 0.52, "LAK": 0.69, "HSE06": 0.37}}, {"nucleus": "⁶⁷Zn of atom 67", "is": "the most changed metal within 4 Å", "neighbours": "O at 1.95, 1.98, 2.06 and 2.17 Å; nearest metal Zn at 2.72 Å", "from_the_defect_Å": 2.54, "in_the_perfect_film": "O at 1.98, 2.05, 2.05, 2.07 and 2.35 Å; nearest metal In at 2.92 Å", "moved_from_there_Å": 0.51, "in_the_perfect_film_in_r²SCAN": {"C_Q_MHz": -16.1, "η": 0.67}, "C_Q_MHz": {"r²SCAN": 34.7, "LAK": 35.4, "HSE06": 35.0}, "η": {"r²SCAN": 0.79, "LAK": 0.79, "HSE06": 0.83}}], "other_atoms_within_4_Å": {"columns": "the atom (and its neighbours), its distance from the defect in Å, C_Q in MHz in the perfect film in r²SCAN, the same here in r²SCAN, LAK and HSE06, and η here in r²SCAN", "rows": ["In 29 (4 O, was 5 O) 2.61 -192 -441 -436 -469 0.90", "In 37 (5 O, was 6 O) 2.70 111 -207 -206 -223 0.78", "O 98 (In3) 2.72 5.77 4.24 3.77 4.59 0.68", "In 55 (4 O, was 6 O) 2.73 -307 318 313 339 0.93", "O 104 (In3Zn) 2.74 3.53 3.98 3.77 4.11 0.27", "O 159 (In3Zn) 2.79 -1.69 -1.13 1.13 -1.22 0.94", "O 93 (In4) 2.80 -2.94 -2.16 -2.19 -2.18 0.25", "In 13 (4 O) 3.02 310 290 286 308 0.57", "O 157 (In5, was In4) 3.05 2.86 2.29 2.10 2.46 0.75", "O 83 (In4) 3.11 1.19 1.34 1.30 1.38 0.80", "O 121 (In3Zn) 3.22 -2.98 -3.06 -2.80 -3.25 0.95", "In 0 (5 O) 3.39 235 -248 -245 -265 0.83", "O 134 (In3) 3.49 3.45 4.02 3.81 4.14 0.70", "O 127 (In4, was In5) 3.59 -1.80 -1.88 -1.78 -1.93 0.70", "O 152 (In3) 3.63 5.19 5.44 5.01 5.72 0.57", "In 11 (6 O) 3.63 -174 -220 -219 -234 0.99", "In 54 (6 O, was 5 O) 3.64 135 144 142 150 0.70", "O 163 (In3) 3.71 6.15 6.17 5.67 6.46 0.52", "O 136 (In3, was In4) 3.75 3.25 4.33 4.06 4.53 0.28", "O 168 (In2Zn2) 3.80 2.09 -3.19 -3.03 -3.39 0.59", "In 43 (6 O) 3.85 240 220 219 230 0.59"]}, "run_times": ["r²SCAN ground state, with core levels and field gradients, in VASP, 2 runs (173 to 174 atoms): 415 to 740 s each on 16 vCPUs (AMD EPYC, Intel Xeon).", "LAK ground state, with core levels and field gradients, in VASP (173 atoms): 956 s on 16 vCPUs (AMD EPYC).", "HSE06 ground state, with core levels and field gradients, in VASP (173 atoms): 3,849 s on 16 vCPUs (AMD EPYC)."]}